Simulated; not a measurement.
{"material": "HfS₂ on WS₂", "family": "stacked monolayers of transition-metal dichalcogenides", "design": {"first": "WS2", "second": "HfS2"}, "what": "The band offsets of one monolayer on another. The barrier for an electron is the second sheet's conduction edge less the first's, and for a hole the first's valence edge less the second's. Where a sheet's two faces are of different elements, the one named last faces the other sheet. A polar sheet's free structure may be given either way up. No sheet's stability was tested. Structures are Cartesian, in Å.", "method": "Each free sheet is relaxed in r²SCAN+rVV10 within its structure type, after a rough relaxation in PBEsol. Its band edges against the vacuum are HSE06's, with r²SCAN's shift by spin–orbit coupling. A slightly strained common cell, relaxed in r²SCAN+rVV10, adds the dipole that joining makes. It stands for a twisted or incommensurate stack, on which the spacing and binding depend. The sheets' mixing of states and screening of each other are left out, as are excitons, and an alloy is one ordered cell. All is in VASP, without spin polarisation.", "check_against_measurements": {"summary": "Five measured barriers for electrons, all between dichalcogenides of Mo, W or Pt, were missed by 0.07 eV on average, and the difference between two that share a sheet by 0.13 eV, against 0.29 for predicting no change. Three are differences of excitons' energies that neglect their binding, so are probably too small (Baranowski 2017, Catanzaro 2023, Zhao 2024), one is converted from a valence offset (Li 2021, with Goryca 2019's gaps), and the only one from tunnelling spectra was missed by 0.26 eV (Zhang 2025). No polar sheet, no sheet of Zr, Hf or Pd, and no gap or binding energy was checked.", "properties": {"barrier for electrons": {"bar": "missed, with only five measured junctions and four independent changes, where it asks for six of each (their error in a change was 0.13 eV, against 0.29 for predicting none)", "least_change_taken_as_resolved": "0.3 eV"}}, "failed": {"barrier for holes": "an error in a change of 1.12 eV, against a bar of 0.35 and 1.07 for predicting no change, mostly through three doubtful measurements among nine"}}, "first": {"name": "WS2", "formula": "WS2", "structure_type": "trigonal prisms, like MoS₂", "edges_against_the_facing_vacuum_eV": {"r2SCAN": {"valence": -5.894, "conduction": -3.929}, "HSE06": {"valence": -6.093, "conduction": -3.777}, "HSE06_with_spin_orbit_shift": {"valence": -5.878, "conduction": -3.834}}, "edges_in_this_cell's_zone": ["K", "K"], "gap_eV": 2.044, "least_direct_gap_eV": 2.044, "vacuum_rise_from_far_to_facing_side_eV": -0.0, "before_relaxing": {"symbols": ["S", "W", "S"], "cell": [[3.1702, 0.0, 0.0], [-1.5851, 2.745474, 0.0], [0.0, 0.0, 17.166287]], "positions": [[0.0, 1.830316, 7.0], [0.0, 0.0, 8.583144], [0.0, 1.830316, 10.166287]]}, "relaxed": {"symbols": ["S", "W", "S"], "cell": [[3.173337, 0.0, 0.0], [-1.586668, 2.74819, 0.0], [0.0, 0.0, 17.126216]], "positions": [[-0.0, 1.832127, 7.0], [-0.0, 0.0, 8.563108], [-0.0, 1.832127, 10.126216]]}}, "second": {"name": "HfS2", "formula": "HfS2", "structure_type": "octahedra, like CdI₂", "edges_against_the_facing_vacuum_eV": {"r2SCAN": {"valence": -6.692, "conduction": -5.065}, "HSE06": {"valence": -6.999, "conduction": -4.911}, "HSE06_with_spin_orbit_shift": {"valence": -6.925, "conduction": -4.918}}, "edges_in_this_cell's_zone": ["Γ", "M"], "gap_eV": 2.007, "least_direct_gap_eV": 2.883, "vacuum_rise_from_far_to_facing_side_eV": 0.0, "before_relaxing": {"symbols": ["S", "Hf", "S"], "cell": [[3.6465, 0.0, 0.0], [-1.82325, 3.157962, 0.0], [0.0, 0.0, 16.877623]], "positions": [[-0.0, 2.105308, 7.0], [0.0, 0.0, 8.438812], [1.82325, 1.052654, 9.877623]]}, "relaxed": {"symbols": ["S", "Hf", "S"], "cell": [[3.628752, 0.0, 0.0], [-1.814376, 3.142591, 0.0], [0.0, 0.0, 16.875097]], "positions": [[-0.0, 2.095061, 7.0], [-0.0, 0.0, 8.437548], [1.814376, 1.04753, 9.875097]]}}, "alignment": "type II, with electrons in HfS₂ and holes in WS₂, 0.99 eV apart", "barriers_from_first_into_second_eV": {"electron": -1.057, "hole": 1.019}, "stack": {"principal_strains": [[-0.0048, -0.0048], [0.0049, 0.0049]], "spacing_A": 3.402, "rigid_binding_meV_per_A2": 15.76, "rise_of_second_sheet_by_the_dipole_eV": 0.027, "before_relaxing": {"symbols": ["S", "W", "S", "S", "W", "S", "S", "W", "S", "S", "W", "S", "S", "Hf", "S", "S", "Hf", "S", "S", "Hf", "S"], "cell": [[6.316003, 0.0, 0.0], [-3.158001, 5.469819, 0.0], [0.0, 0.0, 23.403313]], "positions": [[-0.0, 1.823273, 7.0], [0.0, 0.0, 8.563108], [-0.0, 1.823273, 10.126216], [-1.579001, 4.558182, 7.0], [-1.579001, 2.734909, 8.563108], [-1.579001, 4.558182, 10.126216], [3.158001, 1.823273, 7.0], [3.158002, 0.0, 8.563108], [3.158001, 1.823273, 10.126216], [1.579001, 4.558182, 7.0], [1.579001, 2.734909, 8.563108], [1.579001, 4.558182, 10.126216], [2.415334, 0.17, 16.403313], [3.468002, 1.993273, 14.965765], [1.362667, 1.993273, 13.528216], [-0.742667, 1.993273, 16.403313], [0.31, 3.816546, 14.965765], [-1.795334, 3.816546, 13.528216], [2.415334, 3.816545, 16.403313], [0.31, 0.17, 14.965765], [4.520669, 0.17, 13.528216]]}, "relaxed": {"symbols": ["S", "W", "S", "S", "W", "S", "S", "W", "S", "S", "W", "S", "S", "Hf", "S", "S", "Hf", "S", "S", "Hf", "S"], "cell": [[6.316003, 0.0, 0.0], [-3.158001, 5.469819, 0.0], [0.0, 0.0, 23.403228]], "positions": [[8.5e-05, 1.823263, 7.000535], [-0.00012, 0.000245, 8.568608], [-0.001694, 1.823545, 10.138122], [-1.578701, 4.558393, 7.0], [4.736951, 2.735252, 8.568844], [-1.577798, 4.560598, 10.133741], [3.158322, 1.823293, 7.000626], [3.159068, 0.000436, 8.568598], [3.1588, 1.823617, 10.139266], [1.579332, 4.55806, 7.000292], [1.579143, 2.734014, 8.569048], [1.579778, 4.555341, 10.136251], [2.414404, 0.169973, 16.402817], [3.468413, 1.993416, 14.970881], [1.36309, 1.993742, 13.537102], [-0.743041, 1.993097, 16.403228], [0.309941, 3.816178, 14.970478], [-1.796104, 3.814224, 13.541128], [2.41398, 3.8166, 16.402894], [0.309916, 0.169978, 14.970034], [4.520247, 0.171828, 13.538641]]}}, "run_times": ["r²SCAN+rVV10 relaxation of a free sheet in VASP, on 10×10 k-points (3 atoms): 177 s on 16 vCPUs (AMD EPYC).", "r²SCAN and HSE06 bands of a free sheet in VASP, on 18×18 k-points, 2 runs (3 atoms): 206 to 328 s each on 16 vCPUs (AMD EPYC, Intel Xeon).", "r²SCAN bands of a free sheet with spin–orbit coupling in VASP, on 36×36 k-points, 2 runs (3 atoms): 400 to 525 s each on 16 vCPUs (AMD EPYC).", "r²SCAN+rVV10 relaxation of a free sheet in VASP, on 9×9 k-points (3 atoms): 265 s on 16 vCPUs (Intel Xeon).", "r²SCAN+rVV10 search for the stack's spacing in VASP, on 4×4 k-points (21 atoms): 209 s on 16 vCPUs (AMD EPYC).", "r²SCAN+rVV10 relaxation of the stack in VASP, on 4×4 k-points (21 atoms): 403 s on 16 vCPUs (AMD EPYC).", "r²SCAN+rVV10 energy and dipole of the stack in VASP, on 4×4 k-points (21 atoms): 513 s on 16 vCPUs (Intel Xeon).", "r²SCAN+rVV10 energy and dipole of the stack's lower sheet in VASP, on 4×4 k-points (12 atoms): 165 s on 16 vCPUs (Intel Xeon).", "r²SCAN+rVV10 energy and dipole of the stack's upper sheet in VASP, on 4×4 k-points (9 atoms): 255 s on 16 vCPUs (Intel Xeon)."]}